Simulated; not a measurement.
{"formula": "EuPd3Al2", "space_group": "P6/mmm", "property": "optical response and colour of a metal", "method": {"name": "r²SCAN", "program": "dft", "known_error": "In our tests on 21 metals, its reflectance near 633 nm missed the measured one by 4 percentage points in the median, but by 19 to 28 in copper, TiN and AuAl₂, and in an earlier test by 38 in VN."}, "notes": ["The spectrum is that of independent particles, without local fields or spin–orbit coupling. The free electrons' damping isn't calculated, but taken as 0.1 eV. The transitions between bands are smeared by 0.1 eV, and their lifetimes, which would smooth peaks and dips, are left out.", "A reflectance is a flat surface's at normal incidence, and the colour is that of its mirror reflection in daylight. They and ε are means over polarisations. The film is free-standing and has that mean ε, and the sunlight is AM1.5G. The sphere is far smaller than the wavelength, and a value for a range is a mean over photon energy.", "These are the figures of the magnetic order that is given, and can change much with that order. The plasma energy and colour can be far off if the moments are false. r²SCAN misplaces the f levels of Eu, so the transitions from or to them are unreliable.", "The lowest plasmon is taken as the first energy at which ε₁ rises through zero with an ε₂ under 2, or under 5 if that zero is sharp. The strongest peak of energy loss can lie far higher. Over 8 eV ε₁ often grazes zero, so the plasmon can be many eV wide, and another zero could have counted. Its energy hasn't been tested against measurement.", "The remaining notes are on the crystal's structure and ground state.", "r²SCAN puts Eu's filled 4f levels too high, which narrows the gap of a compound of divalent Eu or closes it, and its volume can be 5% too small.", "r²SCAN can choose the wrong magnetic order in a metal."], "structure": {"cell": {"a": 5.642, "c": 3.935}, "sites": [["Eu", "1a", 0, 0, 0], ["Pd", "3g", 0.5, 0, 0.5], ["Al", "2c", "1/3", "2/3", 0]], "relaxed_in": "r²SCAN", "starting_structure": "a calculated one from the Open Quantum Materials Database"}, "values": {"unscreened_plasma_energy_of_free_electrons_eV": 4.56, "least_unscreened_plasma_energy_over_polarisations_eV": 2.59, "polarisation_of_plasmon_and_onset": "along c", "lowest_plasmon_eV": 12.34, "interband_onset_eV": null, "reflectance_percent": {"450 nm": 54, "550 nm": 69, "633 nm": 71, "650 nm": 70}, "permittivity_at_633_nm": {"ε1": -13, "ε2": 14}, "interband_ε2": {"0.5 eV": 88, "0.75 eV": 44, "1 eV": 32, "1.25 eV": 34, "1.5 eV": 22, "2 eV": 13, "3 eV": 5.3, "5 eV": 5.9}, "plasmonic_quality_−ε1/ε2_at_633_nm": 0.93, "colour_CIELAB": {"L*": 86, "a*": -2, "b*": 13, "C*": 13}, "sunlight_absorbed_by_an_opaque_piece_percent": 34, "daylight_through_a_10_nm_film_percent": 38, "width_of_hyperbolic_range_eV": 0.0, "absorption_of_a_small_sphere_in_water_um2_per_um3": {"400 to 700 nm": 28, "700 to 1350 nm": 4.3}, "mean_interband_ε2_from_800_to_2500_nm": 40}, "ground_state": {"method": "r²SCAN", "program": "dft", "energy_above_hull_meV_per_atom": 0, "magnetic_order": "ferromagnetic"}, "notes_on_the_results": {"notes": ["The free electrons' plasma energy is 4.56 eV (2.6 across c and 7.0 along c). The plasmon is given for light polarised along c, where the crystal conducts best. That polarisation's ε₁ first rises through zero at 3.79 eV, but with an ε₂ of 3.7 that is too damped to count as a plasmon. With such a loss a zero counts only if its width is under a fifth of its energy, and this one's width is 2.41 eV. The lowest zero that is sharp, or has little loss, is the plasmon at 12.34 eV.", "Up to 8 eV, the mean ε₂ of the transitions between bands has a local peak of 7.3 at 4.5 eV. For light polarised along c, the ε₂ of the transitions between bands is already over 1 at 0.3 eV, the lowest energy that is looked at, so no onset is given. A clear window, in which it stays under 1 just above the plasmon, is looked for only where the plasmon lies under 5 eV.", "At 633 nm, by axis, ε is −7.1 + 18i across c and −24 + 6.0i along c. Depending on the polarisation, it reflects 61% across c and 91% along c, a contrast of 30 points.", "Between 0.5 and 5 eV, a small sphere of it in water absorbs with its most prominent peak at 3.16 eV, where its cross-section for each volume is 68 μm² per μm³ and ε is −3.6 + 2.7i for the polarisation that absorbs most. The sphere's plasmon needs ε₁ near −3.5 and a small ε₂.", "From 3.12 eV to 3.78 eV, ε₁ is negative for one polarisation and positive for another, and that is the widest of several such stretches. But to count as hyperbolic it has to be larger in size than ε₂ in both, and no such range is 0.05 eV wide. Within that stretch it comes nearest at 3.52 eV, where ε is 1.9 + 6.7i across c and −1.4 + 3.0i along c."]}, "run_times": {"this_property": ["r²SCAN single point with independent-particle optics (6 atoms, 1,400 k-points, 105 bands, k·p interpolation between the k-points, spin-polarised): 1.8 min on 4 vCPUs (AMD EPYC)."]}}